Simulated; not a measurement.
{"formula": "KFeF4", "space_group": "Cmcm", "property": "electric field gradients and quadrupole couplings", "method": {"name": "r²SCAN+U (U = 2.5 eV on Fe)", "program": "dft", "known_error": "In our tests on 74 crystals, none a known magnet or with a U, 83 quadrupole couplings lay typically 10% from the measured ones, but small ones can be far off, and in four salts with nearly degenerate d orbitals Fe's Mössbauer splittings were mostly 1.6 to 3 times too large."}, "notes": ["The gradients are for atoms at rest. Vzz is the tensor's principal value of largest size. A coupling is the size of eQVzz/h, for the isotope's tabulated quadrupole moment Q (Stone, IAEA, INDC(NDS)-0833, 2021). A site's number counts its element's sites in the structure's order.", "The gradients are those of the magnetic state, whose order, uneven filling of the orbitals or slight distortion can give a site a gradient or an asymmetry that the structure's symmetry forbids. Where it makes a site's atoms differ, the largest is given. An NQR line leaves out the hyperfine field of that order, which would split it.", "The remaining notes are on the crystal's structure and ground state.", "In our tests on five chlorides and bromides, the gap in r²SCAN with a U was up to 1.5 eV too narrow. We have tested no fluoride, whose gap may be several eV too narrow.", "r²SCAN+U can choose the wrong magnetic order, or give one to a crystal that really has none."], "caution": "Some of these results are doubtful; see the notes after them.", "values": {"sites": {"K": {"Vzz_1e21_V_per_m2": -1.67, "asymmetry": 0.91, "Vzz_axis": "along c", "isotope": "39K", "quadrupole_coupling_size_MHz": 2.44, "highest_NQR_line_MHz": 1.38}, "Fe": {"Vzz_1e21_V_per_m2": -7.35, "asymmetry": 0.01}, "F1": {"Vzz_1e21_V_per_m2": 11.9, "asymmetry": 0.1}, "F2": {"Vzz_1e21_V_per_m2": 10.6, "asymmetry": 0.09}, "F3": {"Vzz_1e21_V_per_m2": 6.59, "asymmetry": 0.03}}}, "structure": {"cell": {"a": 3.942, "b": 12.135, "c": 7.661}, "sites": [["K", "4c", 0, 0.2712, 0.25], ["Fe", "4a", 0, 0, 0], ["F", "4b", 0, 0.5, 0], ["F", "4c", 0, 0.0379, 0.25], ["F", "8f", 0, 0.1518, 0.5508]], "relaxed_in": "r²SCAN+U (U = 2.5 eV on Fe)", "starting_structure": "a calculated one from the Materials Project"}, "ground_state": {"method": "r²SCAN+U", "program": "dft", "energy_above_hull_meV_per_atom": 0, "magnetic_order": "antiferromagnetic"}, "notes_on_the_results": {"notes": ["Where the asymmetry is near 1, Vzz's sign and axis say little."]}, "run_times": {"this_property": ["r²SCAN+U single point with electric field gradients (24 atoms, 120 k-points, spin-polarised): 26 s on 16 vCPUs (AMD EPYC)."]}}